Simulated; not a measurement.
{"formula": "TiTaO4", "space_group": "Cmmm", "property": "relaxed structure and formation energy", "method": {"name": "r²SCAN", "program": "dft", "known_error": "On oxides and halides in our tests, it missed measured formation enthalpies by 0.07 eV per atom and volumes by 1% on average. Its competing phases and elements may have used any of our builds. Put on one zero, their energies agreed within 0.13 meV per atom in nine of ten, but about one magnetic run in fifty ended in another state."}, "notes": ["A learned potential took the relaxation's first steps, and DFT finished it. No distortion of lower symmetry was looked for, except any that an order of spins or orbitals brings, so the crystal may be unstable against one.", "The values with spin–orbit coupling rest on a further run, with no atom moved and the spins started along c. All the others leave it out.", "The hull is built from a list of measured and predicted phases of these elements, in the same method. Most of those were relaxed by a learned potential and then loosely by DFT, which in a few left the potential's cell as it was.", "In our tests the cohesive energies of 22 transition metals missed by 0.4 eV per atom on average, and a compound carries its elements' errors in proportion.", "The states at the Fermi level are averaged over about 0.1 eV.", "A label such as O1 counts that element's sites, in the structure's order.", "The formation energy is relative to ω-Ti (lower in r²SCAN than its usual form), bcc Ta and O₂ molecules.", "The relaxed crystal is itself among the listed phases, one from the Materials Project.", "Without a U, r²SCAN can turn an insulating oxide or halide with moments into a metal.", "r²SCAN can give a metal moments that are too large, or that the real one lacks, and can choose the wrong order."], "caution": "Some of these results are doubtful; see the notes after them.", "values": {"formation_energy_eV_per_atom": -3.119, "energy_above_hull_meV_per_atom": 30, "cohesive_energy_eV_per_atom": 7.12, "band_gap_eV": 0.0, "states_at_fermi_level_per_eV_per_atom": 0.36, "unenhanced_sommerfeld_coefficient_mJ_per_K2_per_mol_of_atoms": 0.86, "density_g_per_cm3": 7.22, "volume_Å3_per_atom": 11.23, "magnetic_order": "ferromagnetic", "kind_of_order_is_decided_in_this_method": true, "net_moment_μB_per_formula_unit": 0.88, "formation_energy_with_spin_orbit_eV_per_atom": -3.117, "band_gap_with_spin_orbit_eV": 0.0, "states_at_fermi_level_with_spin_orbit_per_eV_per_atom": 0.37, "dimensions_of_bonding": 3, "is_polar": false, "nearest_neighbours_Å": {"Ta–O": 1.99, "Ti–O": 2.0}, "neighbours": {"Ti": "6 O (4 at 2.00 and 2 at 2.05 Å) [TiO₆ octahedron, angles 81 to 99°]", "Ta": "6 O (2 at 1.99 and 4 at 2.01 Å) [TaO₆ octahedron, angles 82 to 98°]", "O1": "1 Ta at 1.99 Å and 2 Ti at 2.00 Å", "O2": "2 Ta at 2.01 Å and 1 Ti at 2.05 Å"}, "shortest_distances_of_other_pairs_Å": {"Ti–Ti": 3.03, "Ta–Ta": 3.03, "Ti–Ta": 3.63}, "lowest_mixture_of_other_formulas": [{"formula": "Ti2TaO6", "space_group": "P4_2/mnm", "share_of_atoms": 0.692, "formation_energy_eV_per_atom": -3.216, "structure_is_by_analogy": true}, {"formula": "Ta2O5", "space_group": "C2/c", "share_of_atoms": 0.179, "formation_energy_eV_per_atom": -3.09, "structure_is_by_analogy": true}, {"formula": "TiTa3O6", "space_group": "R-3", "share_of_atoms": 0.128, "formation_energy_eV_per_atom": -2.79, "structure_is_by_analogy": true}], "energy_above_that_mixture_meV_per_atom": 20}, "structure": {"cell": {"a": 6.589, "b": 6.741, "c": 3.033}, "sites": [["Ti", "2a", 0, 0, 0], ["Ta", "2c", 0.5, 0, 0.5], ["O", "4h", 0.1976, 0, 0.5], ["O", "4i", 0, 0.3042, 0]], "relaxed_in": "r²SCAN", "before_relaxation": {"source": "a calculated one from the Alexandria database", "space_group": "Cmmm", "cell": {"a": 6.68, "b": 6.816, "c": 3.028}, "sites": [["Ti", "2a", 0, 0, 0], ["Ta", "2c", 0.5, 0, 0.5], ["O", "4h", 0.199, 0, 0.5], ["O", "4i", 0, 0.3012, 0]]}}, "notes_on_the_results": {"notes": ["In r²SCAN+U the crystal comes out antiferromagnetic instead.", "Through its 6 O, Ti shares edges with 2 Ti, and corners with 8 Ta. Through its 6 O, Ta shares edges with 2 Ta, and corners with 8 Ti.", "The crystal lies 30 meV per atom above another structure of this formula, one from the Materials Project in space group I4_1md. That structure has a formation energy of −3.148 eV per atom and 11.3 Å³ per atom, and is listed with 12 atoms in its primitive cell. On its own mesh of k-points, that structure's gap is 0.3 eV in r²SCAN (a full calculation may find another magnetic order, and a gap that differs by about 1 eV)."]}, "run_times": {"relaxation_and_ground_state": ["The learned potential PET-MAD, first guess at the structure, which DFT may not use (6 atoms): 13 s on 4 vCPUs (AMD EPYC).", "r²SCAN single point, 12 runs: from 4 s (6 atoms, 384 k-points, light settings) to 34 s (12 atoms, 192 k-points, spin-polarised, light settings) on 4 vCPUs, summing to 3.4 min.", "r²SCAN single point, 6 runs (spin-polarised): from 5 s (12 atoms, 192 k-points, light settings) to 62 s (24 atoms, 320 k-points) on 16 vCPUs, summing to 2.6 min.", "r²SCAN relaxation, 4 runs (spin-polarised): from 13 s (6 atoms, 576 k-points, 10 steps) to 56 s (24 atoms, 140 k-points, 5 steps) on 16 vCPUs (AMD EPYC), summing to 1.7 min.", "r²SCAN relaxation (6 atoms, 576 k-points, 7 steps): 14 s on 4 vCPUs (AMD EPYC).", "r²SCAN single point (24 atoms, 128 k-points, spin-polarised, light settings): 25 s on 16 vCPUs (AMD EPYC).", "r²SCAN single point with band energies (6 atoms, 1,280 k-points, bands at 472 k-points, spin-polarised): 11 s on 16 vCPUs (AMD EPYC).", "r²SCAN single point with band energies (6 atoms, 1,280 k-points, bands at 8 k-points, spin-polarised): 26 s on 4 vCPUs (Intel Xeon).", "r²SCAN single point with density of states (6 atoms, 250 k-points, 2,000-point k-mesh for the density of states, spin-polarised): 11 s on 16 vCPUs (AMD EPYC).", "r²SCAN+SOC single point with density of states (6 atoms, 250 k-points, 2,000-point k-mesh for the density of states): 19 s on 16 vCPUs (AMD EPYC).", "Together these used 1.7 vCPU-hours."]}}